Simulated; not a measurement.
{"series": "Wet etching by water, with 3 further water molecules: Ge(GeH₃)–GeH₃, with H or F on the centre", "what_changes": "the number of F groups on the centre", "about": "These values are gathered from the members' own records, and the series may have further members that aren't given here. A pair of members is compared in the methods that have both. The methods disagree on it if two put it in opposite orders, each by more than any stated margin, and it's otherwise too close to tell if one is within that margin. Signs are counted likewise. A percentage is null where the mean size is within the margin. Agreement between methods doesn't show that they're right.", "quantities": [{"quantity": "the free-energy barrier at 25 °C, in kJ/mol, as the largest rise from the separate reactants, their complex or an intermediate", "methods_and_checks": ["Each cluster is a free molecule, whose name gives the bond that breaks after a dash, or as atoms 1 and 2 of its SMILES, and one step's rate isn't a film's etch rate. The functionals' values are def2-TZVPD single points by PySCF 2.15.1, in SMD water unless another continuum is named, on B3LYP-D4's structures, which a learned potential proposed, and with B3LYP-D4's vibrations. Any CCSD(T) is Psi4 1.11's DLPNO, with MP2's correction to the basis limit and ωB97M-V's solvation. The separate reactants are the cluster alone, and the etchant with its waters, each at 1 mol/L but for water, which is pure. Every method's barrier is along the path whose top is the lowest found by ωB97M-V, though it may start from a minimum beside that path, and every method's highest free energy is on that same path, which needn't be the lowest by the other methods. These calculations missed their check against measurements. ωB97M-V's barriers are 13 kJ/mol (17%) off on average for molecules in water, and order 49 of 53 clearly different pairs rightly, but its differences are about as far off as the measured ones are large. Against films' etch rates it's 27 kJ/mol (30%) off for Si, Ge and their compounds, and 44 (54%) too low for metals' oxides. It orders only 24 of 35 clear pairs of films rightly, and wrongly makes nitride faster than silica in dilute HF, and Ge slower than Si in H₂O₂."], "members": [{"member": "GeH₂(GeH₃)–GeH₃", "note": "Direct. Its record lists a doubt.", "ωB97M-V": 168.8, "PBE0-D3(BJ)": 172.8, "r²SCAN-D4": 170.7, "LC-ωPBE-D3(BJ)": 185.7, "CCSD(T)": 183.8, "ωB97M-V in C-PCM": 192.1}, {"member": "GeH(GeH₃)F–GeH₃", "note": "Associative.", "ωB97M-V": 142.4, "PBE0-D3(BJ)": 136.0, "r²SCAN-D4": 130.2, "LC-ωPBE-D3(BJ)": 152.0, "ωB97M-V in C-PCM": 152.8}, {"member": "Ge(GeH₃)F₂–GeH₃", "note": "Direct.", "ωB97M-V": 143.7, "PBE0-D3(BJ)": 140.4, "r²SCAN-D4": 133.4, "LC-ωPBE-D3(BJ)": 158.7, "ωB97M-V in C-PCM": 152.3}], "agreement": {"margin": 4.0, "all methods": {"on_each_member's_sign": {"agree": 3, "disagree": 0}, "on_each_pair's_order": {"agree": 2, "disagree": 0, "too_close_to_tell": 1}}, "PBE0-D3(BJ) against ωB97M-V": {"on_each_member's_sign": {"agree": 3, "disagree": 0}, "on_each_pair's_order": {"agree": 2, "disagree": 0, "too_close_to_tell": 1}, "mean_difference": -1.9, "mean_absolute_difference_as_percent_of_the_mean_size": 3.0, "mean_absolute_difference_in_changes_between_members_as_percent_of_their_mean_size": 39.4}, "r²SCAN-D4 against ωB97M-V": {"on_each_member's_sign": {"agree": 3, "disagree": 0}, "on_each_pair's_order": {"agree": 2, "disagree": 0, "too_close_to_tell": 1}, "mean_difference": -6.87, "mean_absolute_difference_as_percent_of_the_mean_size": 5.4, "mean_absolute_difference_in_changes_between_members_as_percent_of_their_mean_size": 53.4}, "LC-ωPBE-D3(BJ) against ωB97M-V": {"on_each_member's_sign": {"agree": 3, "disagree": 0}, "on_each_pair's_order": {"agree": 2, "disagree": 0, "too_close_to_tell": 1}, "mean_difference": 13.8, "mean_absolute_difference_as_percent_of_the_mean_size": 9.1, "mean_absolute_difference_in_changes_between_members_as_percent_of_their_mean_size": 27.7}, "ωB97M-V in C-PCM against ωB97M-V": {"on_each_member's_sign": {"agree": 3, "disagree": 0}, "on_each_pair's_order": {"agree": 2, "disagree": 0, "too_close_to_tell": 1}, "mean_difference": 14.1, "mean_absolute_difference_as_percent_of_the_mean_size": 9.3, "mean_absolute_difference_in_changes_between_members_as_percent_of_their_mean_size": 55.7}}}, {"quantity": "the path's highest free energy above the separate reactants at 25 °C, in kJ/mol", "methods_and_checks": ["Each cluster is a free molecule, whose name gives the bond that breaks after a dash, or as atoms 1 and 2 of its SMILES, and one step's rate isn't a film's etch rate. The functionals' values are def2-TZVPD single points by PySCF 2.15.1, in SMD water unless another continuum is named, on B3LYP-D4's structures, which a learned potential proposed, and with B3LYP-D4's vibrations. Any CCSD(T) is Psi4 1.11's DLPNO, with MP2's correction to the basis limit and ωB97M-V's solvation. The separate reactants are the cluster alone, and the etchant with its waters, each at 1 mol/L but for water, which is pure. Every method's barrier is along the path whose top is the lowest found by ωB97M-V, though it may start from a minimum beside that path, and every method's highest free energy is on that same path, which needn't be the lowest by the other methods. These calculations missed their check against measurements. ωB97M-V's barriers are 13 kJ/mol (17%) off on average for molecules in water, and order 49 of 53 clearly different pairs rightly, but its differences are about as far off as the measured ones are large. Against films' etch rates it's 27 kJ/mol (30%) off for Si, Ge and their compounds, and 44 (54%) too low for metals' oxides. It orders only 24 of 35 clear pairs of films rightly, and wrongly makes nitride faster than silica in dilute HF, and Ge slower than Si in H₂O₂."], "members": [{"member": "GeH₂(GeH₃)–GeH₃", "ωB97M-V": 168.8, "PBE0-D3(BJ)": 172.8, "r²SCAN-D4": 170.7, "LC-ωPBE-D3(BJ)": 185.7, "CCSD(T)": 183.8, "ωB97M-V in C-PCM": 192.1}, {"member": "GeH(GeH₃)F–GeH₃", "ωB97M-V": 142.4, "PBE0-D3(BJ)": 136.0, "r²SCAN-D4": 130.2, "LC-ωPBE-D3(BJ)": 152.0, "ωB97M-V in C-PCM": 152.8}, {"member": "Ge(GeH₃)F₂–GeH₃", "ωB97M-V": 143.7, "PBE0-D3(BJ)": 140.4, "r²SCAN-D4": 133.4, "LC-ωPBE-D3(BJ)": 158.7, "ωB97M-V in C-PCM": 152.3}], "agreement": {"margin": 4.0, "all methods": {"on_each_member's_sign": {"agree": 3, "disagree": 0}, "on_each_pair's_order": {"agree": 2, "disagree": 0, "too_close_to_tell": 1}}, "PBE0-D3(BJ) against ωB97M-V": {"on_each_member's_sign": {"agree": 3, "disagree": 0}, "on_each_pair's_order": {"agree": 2, "disagree": 0, "too_close_to_tell": 1}, "mean_difference": -1.9, "mean_absolute_difference_as_percent_of_the_mean_size": 3.0, "mean_absolute_difference_in_changes_between_members_as_percent_of_their_mean_size": 39.4}, "r²SCAN-D4 against ωB97M-V": {"on_each_member's_sign": {"agree": 3, "disagree": 0}, "on_each_pair's_order": {"agree": 2, "disagree": 0, "too_close_to_tell": 1}, "mean_difference": -6.87, "mean_absolute_difference_as_percent_of_the_mean_size": 5.4, "mean_absolute_difference_in_changes_between_members_as_percent_of_their_mean_size": 53.4}, "LC-ωPBE-D3(BJ) against ωB97M-V": {"on_each_member's_sign": {"agree": 3, "disagree": 0}, "on_each_pair's_order": {"agree": 2, "disagree": 0, "too_close_to_tell": 1}, "mean_difference": 13.8, "mean_absolute_difference_as_percent_of_the_mean_size": 9.1, "mean_absolute_difference_in_changes_between_members_as_percent_of_their_mean_size": 27.7}, "ωB97M-V in C-PCM against ωB97M-V": {"on_each_member's_sign": {"agree": 3, "disagree": 0}, "on_each_pair's_order": {"agree": 2, "disagree": 0, "too_close_to_tell": 1}, "mean_difference": 14.1, "mean_absolute_difference_as_percent_of_the_mean_size": 9.3, "mean_absolute_difference_in_changes_between_members_as_percent_of_their_mean_size": 55.7}}}, {"quantity": "the free energy of the whole reaction with the neutral reagent, between separate molecules with no explicit water at 25 °C, in kJ/mol", "methods_and_checks": ["Each cluster is a free molecule, whose name gives the bond that breaks after a dash, or as atoms 1 and 2 of its SMILES, and one step's rate isn't a film's etch rate. The functionals' values are def2-TZVPD single points by PySCF 2.15.1, in SMD water unless another continuum is named, on B3LYP-D4's structures, which a learned potential proposed, and with B3LYP-D4's vibrations. Any CCSD(T) is Psi4 1.11's DLPNO, with MP2's correction to the basis limit and ωB97M-V's solvation. The separate reactants are the cluster alone, and the etchant with its waters, each at 1 mol/L but for water, which is pure.", "Against eight measured equilibria, ωB97M-V's net reactions are 28 kJ/mol (109%) too favourable for the four in which HF replaces a borate's OH, and 6 (47%) off on average for the rest."], "members": [{"member": "GeH₂(GeH₃)–GeH₃", "ωB97M-V": 8.3, "PBE0-D3(BJ)": 20.3, "r²SCAN-D4": 10.3, "LC-ωPBE-D3(BJ)": 12.8, "CCSD(T)": 15.0, "ωB97M-V in C-PCM": 9.5}, {"member": "GeH(GeH₃)F–GeH₃", "ωB97M-V": -17.0, "PBE0-D3(BJ)": -5.2, "r²SCAN-D4": -16.4, "LC-ωPBE-D3(BJ)": -13.1, "CCSD(T)": -11.3, "ωB97M-V in C-PCM": -17.5}, {"member": "Ge(GeH₃)F₂–GeH₃", "ωB97M-V": -24.4, "PBE0-D3(BJ)": -12.7, "r²SCAN-D4": -24.2, "LC-ωPBE-D3(BJ)": -21.0, "CCSD(T)": -20.1, "ωB97M-V in C-PCM": -26.5}], "agreement": {"margin": 4.0, "all methods": {"on_each_member's_sign": {"agree": 3, "disagree": 0}, "on_each_pair's_order": {"agree": 3, "disagree": 0}}, "PBE0-D3(BJ) against ωB97M-V": {"on_each_member's_sign": {"agree": 3, "disagree": 0}, "on_each_pair's_order": {"agree": 3, "disagree": 0}, "mean_difference": 11.8, "mean_absolute_difference_as_percent_of_the_mean_size": 71.4, "mean_absolute_difference_in_changes_between_members_as_percent_of_their_mean_size": 0.9}, "r²SCAN-D4 against ωB97M-V": {"on_each_member's_sign": {"agree": 3, "disagree": 0}, "on_each_pair's_order": {"agree": 3, "disagree": 0}, "mean_difference": 0.933, "mean_absolute_difference_as_percent_of_the_mean_size": 5.6, "mean_absolute_difference_in_changes_between_members_as_percent_of_their_mean_size": 5.5}, "LC-ωPBE-D3(BJ) against ωB97M-V": {"on_each_member's_sign": {"agree": 3, "disagree": 0}, "on_each_pair's_order": {"agree": 3, "disagree": 0}, "mean_difference": 3.93, "mean_absolute_difference_as_percent_of_the_mean_size": 23.7, "mean_absolute_difference_in_changes_between_members_as_percent_of_their_mean_size": 3.4}, "CCSD(T) against ωB97M-V": {"on_each_member's_sign": {"agree": 3, "disagree": 0}, "on_each_pair's_order": {"agree": 3, "disagree": 0}, "mean_difference": 5.57, "mean_absolute_difference_as_percent_of_the_mean_size": 33.6, "mean_absolute_difference_in_changes_between_members_as_percent_of_their_mean_size": 7.3}, "ωB97M-V in C-PCM against ωB97M-V": {"on_each_member's_sign": {"agree": 3, "disagree": 0}, "on_each_pair's_order": {"agree": 3, "disagree": 0}, "mean_difference": -0.467, "mean_absolute_difference_as_percent_of_the_mean_size": 7.6, "mean_absolute_difference_in_changes_between_members_as_percent_of_their_mean_size": 10.1}}}]}